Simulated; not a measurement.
{"formula": "Y2Ni2In", "space_group": "P4/mbm", "property": "relaxed structure and formation energy", "method": {"name": "r²SCAN", "program": "dft", "known_error": "On alloys and other crystals with few anions or none in our tests, it missed measured formation enthalpies by 0.05 eV per atom and volumes by 1.5% on average. Its competing phases and elements may have used one too. Put on one zero, their energies agreed within 0.13 meV per atom in nine of ten, but about one magnetic run in fifty ended in another state."}, "notes": ["A learned potential took the relaxation's first steps, and DFT finished it. No distortion of lower symmetry was looked for, except any that an order of spins or orbitals brings, so the crystal may be unstable against one.", "The hull is built from a list of measured and predicted phases of these elements, in the same method. Most of those were relaxed by a learned potential and then loosely by DFT, which in a few left the potential's cell as it was.", "In our tests the cohesive energies of 22 transition metals missed by 0.4 eV per atom on average, and a compound carries its elements' errors in proportion.", "The states at the Fermi level are averaged over about 0.1 eV.", "A real form can lie above another if it is made at high pressure or temperature. DFT can also misrank two forms, as r²SCAN puts rutile above anatase, and hcp Co above bcc."], "structure": {"cell": {"a": 7.374, "c": 3.656}, "sites": [["Y", "4g", 0.1776, 0.6776, 0], ["Ni", "4h", 0.3833, 0.8833, 0.5], ["In", "2b", 0, 0, 0.5]], "relaxed_in": "r²SCAN", "before_relaxation": {"source": "a calculated one from the Materials Project", "space_group": "P4/mbm", "cell": {"a": 7.338, "c": 3.651}, "sites": [["Y", "4g", 0.1772, 0.6772, 0], ["Ni", "4h", 0.383, 0.883, 0.5], ["In", "2b", 0, 0, 0.5]]}}, "values": {"formation_energy_eV_per_atom": -0.502, "energy_above_hull_meV_per_atom": 34, "cohesive_energy_eV_per_atom": 4.49, "band_gap_eV": 0.0, "states_at_fermi_level_per_eV_per_atom": 0.63, "unenhanced_sommerfeld_coefficient_mJ_per_K2_per_mol_of_atoms": 1.47, "density_g_per_cm3": 6.85, "volume_Å3_per_atom": 19.88, "magnetic_order": "none", "dimensions_of_bonding": 3, "is_polar": false, "nearest_neighbours_Å": {"Ni–Ni": 2.43, "Y–Ni": 2.82, "Ni–In": 2.95}, "neighbours": {"Y": "6 Ni (2 at 2.82 and 4 at 2.87 Å), 4 In at 3.27 Å and 3 Y (2 at 3.66 and 1 at 3.70 Å)", "Ni": "1 Ni at 2.43 Å, 6 Y (2 at 2.82 and 4 at 2.87 Å) and 2 In at 2.95 Å", "In": "4 Ni at 2.95 Å, 8 Y at 3.27 Å and 2 In at 3.66 Å"}, "lowest_mixture_of_other_formulas": [{"formula": "Y11Ni4In9", "space_group": "Cmmm", "share_of_atoms": 0.533, "formation_energy_eV_per_atom": -0.612, "structure_is_from": "the Materials Project"}, {"formula": "Y15Ni32", "space_group": "F-43m", "share_of_atoms": 0.43, "formation_energy_eV_per_atom": -0.371, "structure_is_from": "the Materials Project"}, {"formula": "YNi", "space_group": "Pnma", "share_of_atoms": 0.037, "formation_energy_eV_per_atom": -0.374, "structure_is_from": "the Materials Project"}], "energy_above_that_mixture_meV_per_atom": -2}, "notes_on_the_results": {"notes": ["The formation energy is relative to hcp Y (ferromagnetic in r²SCAN, unlike the real metal; the moments lower it by about 40 meV per atom), ferromagnetic fcc Ni and tetragonal In.", "The crystal lies 34 meV per atom above another structure of this formula, one from the Materials Project in space group Cmmm. That structure has a formation energy of −0.537 eV per atom and 20.3 Å³ per atom, and is listed with 5 atoms in its primitive cell. On its own mesh of k-points, that structure's gap is zero in r²SCAN. The Materials Project or the COD lists a sample in that space group.", "The relaxed crystal is itself among the listed phases, one from the Materials Project, and the Materials Project or the COD lists a sample in its space group.", "No lower state came from starting with parallel or opposed spins."]}, "run_times": {"relaxation_and_ground_state": ["r²SCAN single point, 9 runs (10 atoms): from 10 s (160 k-points, light settings) to 40 s (160 k-points, spin-polarised, light settings) on 4 vCPUs (AMD EPYC), summing to 2.8 min.", "r²SCAN single point, 3 runs (20 atoms, 96 k-points, spin-polarised, light settings): 13 to 19 s each on 16 vCPUs (AMD EPYC), summing to 45 s.", "r²SCAN relaxation (10 atoms, 180 k-points, 4 steps): 18 s on 4 vCPUs (AMD EPYC).", "r²SCAN relaxation (10 atoms, 448 k-points, 5 steps): 15 s on 16 vCPUs (AMD EPYC).", "r²SCAN single point with band energies (10 atoms, 216 k-points, bands at 138 k-points): 11 s on 16 vCPUs (AMD EPYC).", "Together these used 31 vCPU-minutes."]}}